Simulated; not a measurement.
{"formula": "LaMg3Co8", "space_group": "R3m", "property": "Bader charges", "method": {"name": "r²SCAN, with Bader's analysis of the density", "program": "our DFT code", "known_error": "In our tests on over 100 crystals, our DFT code's and VASP's mean charges of an element differed by 0.01 e in the median, and by about 0.3 e at most, in perchlorates, where our DFT code's match a calculation with all the electrons."}, "notes": ["Sites are numbered by element in the order of the structure's list, and are given only where an element's atoms differ by 0.05 e or more.", "A Bader charge is not an oxidation state: in a salt it's usually smaller, and in an alloy it also counts how the atoms share the space.", "Our own script averages the atoms' charges, and gives any maximum of the density on a bond between two like atoms of a non-metal or metalloid to those atoms.", "Electrons between the atoms, as in an electride, count as an atom's unless the density has a maximum there.", "The remaining notes are on the crystal's structure and ground state.", "r²SCAN puts the magnetic metals Cr, Fe and Co too low in energy beside many of their compounds, so one that has been made can seem unstable, most of all where that element is among its competing phases.", "r²SCAN can give a metal moments that are too large, or that the real one lacks, and can choose the wrong order."], "values": {"mean_charges_e": {"La": 1.1, "Mg": 1.55, "Co": -0.72}, "charges_of_unlike_sites_e": {"Mg1": 1.57, "Mg2": 1.57, "Mg3": 1.52, "Co1": -0.69, "Co2": -0.76, "Co3": -0.67, "Co4": -0.77}, "mean_basin_volumes_Å3": {"La": 19.9, "Mg": 5.9, "Co": 16.9}}, "structure": {"cell": {"a": 4.917, "c": 24.688}, "sites": [["La", "3a", 0, 0, 0], ["Mg", "3a", 0, 0, 0.1298], ["Mg", "3a", 0, 0, 0.5001], ["Mg", "3a", 0, 0, 0.6168], ["Co", "3a", 0, 0, 0.3141], ["Co", "3a", 0, 0, 0.8159], ["Co", "9b", 0.1644, 0.8356, 0.4023], ["Co", "9b", 0.1717, 0.8283, 0.8932]], "relaxed_in": "r²SCAN", "starting_structure": "a calculated one from the Alexandria database"}, "ground_state": {"method": "r²SCAN", "program": "our DFT code", "energy_above_hull_meV_per_atom": 106, "magnetic_order": "ferromagnetic"}, "run_times": {"this_property": ["Our DFT code, r²SCAN single point with Bader charges (12 atoms, 512 k-points, spin-polarised): 92 s on 16 vCPUs (Intel Xeon)."]}}